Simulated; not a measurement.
{"formula": "Na3LiPu2O6", "space_group": "C2/m", "property": "orbital make-up of the electronic states", "method": {"name": "r²SCAN+U (U = 1 eV on Pu), with Löwdin's projections of the states", "program": "dft", "known_error": "We haven't tested it with a U on an f shell, and without a U another choice of orbitals often changes a share by 10 to 60% of itself, and typically moves a centre by 0.1 eV, or by 0.3 for an early metal's d and 0.7 for a metal's p."}, "notes": ["The DFT code projects the states on free atoms' orbitals, made orthogonal by Löwdin's method, and our own script averages over energy, so counts and shares are approximate.", "A shell's centre is the mean energy of the middle 80% of its filled states, over all its element's atoms, and its marks are the means around their 10% and 90% points. Its count includes its share of the bonds, so a formally empty shell has one too.", "What a shell has below the lowest energy that is counted, as in the 2s bands of N, O and F, is left out, so its count can be short.", "Energies are from the valence-band top, and states are counted down to −12 eV. A shell may have gaps between its marks, so its centre is a mean and needn't be a level. Weight in a distant band can pull a mark far out, and the centre too.", "The U lowers the filled states of the shell that it acts on and raises the empty ones, so these figures depend on its size.", "In reality the 5f states of Pu are much changed by spin–orbit coupling and by correlation, which are left out, so their figures are only a rough guide.", "The shares of the highest filled and the lowest empty state are means over any states that are degenerate with them. Those within 0.3 eV can differ, since a flatter band nearby can outweigh that state.", "The rest of the states lies in shells that aren't named, such as most elements' outer s, or in no orbital, as between the atoms. Most metals' empty p shells aren't projected on, so their neighbours' counts and shares take in part of that weight.", "The d shell of Pu is wide enough to take in part of the neighbours' states, so its weight in the filled states can be too high.", "The remaining notes are on the crystal's structure and ground state.", "With spin–orbit coupling a gap in r²SCAN+U is usually too narrow, so it needn't be nearer the real one than the gap without.", "r²SCAN+U can choose the wrong magnetic order, or give one to a crystal that really has none."], "caution": "The crystal's structure or ground state is in some doubt; see the notes after the results.", "structure": {"cell": {"a": 5.888, "b": 10.104, "c": 5.794, "beta": 109.75}, "sites": [["Na", "2a", 0, 0, 0], ["Na", "4g", 0, 0.3455, 0], ["Li", "2d", 0, 0.5, 0.5], ["Pu", "4h", 0, 0.168, 0.5], ["O", "4i", 0.222, 0, 0.7183], ["O", "8j", 0.248, 0.3247, 0.717]], "relaxed_in": "r²SCAN+U (U = 1 eV on Pu)", "starting_structure": "a calculated one from the Alexandria database"}, "values": {"filled_shells": {"Pu 6d": {"electrons_per_atom": 1.5, "centre_eV": -3.4, "lower_mark_eV": -4.1, "upper_mark_eV": -2.1}, "Pu 5f": {"electrons_per_atom": 4.8, "centre_eV": -1.18, "lower_mark_eV": -3.0, "upper_mark_eV": -0.1}, "O 2p": {"electrons_per_atom": 4.9, "centre_eV": -2.63, "lower_mark_eV": -3.8, "upper_mark_eV": -1.3}}, "shares_within_0.3_eV_of_the_valence_band_top_percent": {"Pu 5f": 69, "O 2p": 27, "Pu 6d": 1, "the rest": 3}, "shares_within_0.3_eV_of_the_conduction_band_bottom_percent": {"Pu 5f": 89, "O 2p": 6, "Pu 6d": 2, "the rest": 3}, "shares_of_the_highest_filled_state_percent": {"Pu 5f": 61, "O 2p": 34, "Pu 6d": 1, "the rest": 4}, "shares_of_the_lowest_empty_state_percent": {"Pu 5f": 93, "O 2p": 4, "Pu 6d": 1, "the rest": 2}}, "ground_state": {"method": "r²SCAN+U", "program": "dft", "energy_above_hull_meV_per_atom": 39, "magnetic_order": "antiferromagnetic"}, "notes_on_the_results": {"notes": ["The remaining notes are on the crystal's structure and ground state.", "The ground state's moments on plutonium are the spins alone, without the orbital moments that spin–orbit coupling brings. The real moments on plutonium, and their order, may be quite different, or they may vanish.", "An order of the f orbitals strains the crystal by up to 0.7% and shifts atoms by up to 0.01 Å, which is averaged out in the structure that is given.", "The electrons with a U may settle in several states, and this is the lowest that a search found in this cell."]}, "run_times": {"this_property": ["r²SCAN+U single point with density of states (24 atoms, 60 k-points, 630-point k-mesh for the density of states, spin-polarised): 6.2 min on 16 vCPUs (Intel Xeon)."]}}